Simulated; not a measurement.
{"formula": "Rb2CdPd3F12", "space_group": "C2/m", "property": "magnetic ground state among collinear orders", "method": {"name": "r²SCAN", "program": "dft", "known_error": "On oxides and halides that come out as metals without a U in our tests, it told rightly whether a magnet has a net moment or is an antiferromagnet in 25 of 44, and gave moments to 32 of 38 that have no magnetic order. Its competing phases and elements may have used any of our builds. Put on one zero, their energies agreed within 0.13 meV per atom in nine of ten, but about one magnetic run in fifty ended in another state."}, "notes": ["The moments are spins alone, and a site's is that within a sphere whose radius is about 0.4 of its atom's shortest bond.", "A label such as Pd2 counts that element's sites, in the structure's order.", "Without a U, r²SCAN can turn an insulating oxide or halide with moments into a metal.", "r²SCAN can give a metal moments that are too large, or that the real one lacks, and can choose the wrong order."], "caution": "Some of these results are doubtful; see the notes after them.", "structure": {"cell": {"a": 12.843, "b": 7.557, "c": 7.478, "beta": 121.18}, "sites": [["Rb", "4i", 0.3714, 0, 0.6063], ["Cd", "2a", 0, 0, 0], ["Pd", "2c", 0, 0, 0.5], ["Pd", "4e", 0.25, 0.25, 0], ["F", "4i", 0.0881, 0, 0.355], ["F", "4i", 0.3152, 0, 0.0825], ["F", "8j", 0.1106, 0.2031, 0.683], ["F", "8j", 0.1337, 0.2178, 0.1079]], "relaxed_in": "r²SCAN", "starting_structure": "a calculated one from the Alexandria database"}, "values": {"magnetic_order": "antiferromagnetic", "kind_of_order_is_decided_in_this_method": false, "net_moment_μB_per_formula_unit": 0.0, "site_moments_μB": {"Pd2": [0.94, -0.94], "Pd1": [0.48, -0.48], "F2": [0.06, -0.06], "F4": [0.04, -0.04]}, "list_of_orders": [{"order": "parallel spins", "energy_meV_per_magnetic_atom": 0}, {"order": "spins opposed in none of the Pd–Pd pairs at 3.84 Å, all at 6.46 Å and none at 6.65 Å", "energy_meV_per_magnetic_atom": 1.6}, {"order": "spins opposed in 2/3 of the Pd–Pd pairs at 3.84 Å, 2/3 at 6.46 Å and 2/3 at 6.65 Å", "energy_meV_per_magnetic_atom": 26}, {"order": "spins opposed in 1/3 of the Pd–Pd pairs at 3.84 Å, 1/3 at 6.46 Å and 2/3 at 6.65 Å", "energy_meV_per_magnetic_atom": 26}, {"order": "the ground state's order (spins opposed in 2/3 of the Pd–Pd pairs at 3.84 Å, 1/3 at 6.46 Å and 2/3 at 6.65 Å)", "energy_meV_per_magnetic_atom": 27}]}, "ground_state": {"method": "r²SCAN", "program": "dft", "energy_above_hull_meV_per_atom": 67}, "notes_on_the_results": {"notes": ["By their coarse meshes of k-points, the list's energies can be several meV off.", "The crystal's relaxation began in space group R-3m with 18 atoms in the primitive cell, and didn't keep that symmetry.", "The magnetic order is undecided, since the lowest states are too close to rank with confidence. One of them has a net moment of 2.0 μB per formula unit, and the values are for another. Spins are parallel out to 3.78 Å, and opposed in all of the Pd1–Pd2 pairs at 3.93 Å.", "This is the lowest state found from eight collinear starts. The list's distances and energies, per Pd, are from rougher runs with fewer k-points, on the structure relaxed from parallel spins. With the two compared states relaxed and with the full k-points, this state lies 50 meV per Pd below parallel spins. The list leaves out further states, from +35 up.", "This order ends lower than in the list, after a relaxation that strains the crystal by up to 3.6% and shifts atoms by up to 0.10 Å."]}}